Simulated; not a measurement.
{"formula": "ZnNbF6", "space_group": "P312", "property": "magnetic ordering temperature, exchange couplings and magnons", "method": {"name": "r²SCAN fit to collinear orders' energies, with a classical Monte Carlo", "program": "The DFT code and UppASD 6.0.2", "known_error": "On insulators in our tests, it came within a quarter of the measured ordering temperature for 8 of 17, and was mostly too high."}, "notes": ["These values belong to the calculated collinear order, which may well not be the real one, and another order would have others.", "The couplings are from the energies of collinear orders, with the relaxed crystal held. 16 runs were made, in cells of up to 32 atoms. The k-meshes have 50 to 108 points. The order's distortion, which is averaged out of the structure, is left out of these runs too. It lowers the calculated order, so the model can understate that order's stability and its ordering temperature.", "The Curie–Weiss temperature is much rougher than an ordering temperature, and can have the wrong sign where couplings compete.", "With the same couplings, quantum spins S would have mean-field and Curie–Weiss temperatures (S + 1)/S times as large as these classical ones.", "The remaining notes are on the crystal's structure and ground state.", "r²SCAN can choose the wrong magnetic order, or give one to a crystal that really has none."], "caution": "Some of these results are doubtful; see the notes after them.", "values": {"neel_temperature_K": null}, "structure": {"cell": {"a": 4.984, "c": 4.822}, "sites": [["Zn", "1a", 0, 0, 0], ["Nb", "1d", "1/3", "2/3", 0.5], ["F", "6l", 0.027, 0.3389, 0.2513]], "relaxed_in": "r²SCAN", "starting_structure": "a calculated one from the Alexandria database"}, "ground_state": {"method": "r²SCAN", "program": "dft", "energy_above_hull_meV_per_atom": 29, "magnetic_order": "antiferromagnetic", "kind_of_order_is_decided_in_this_method": false}, "notes_on_the_results": {"notes": ["Those differ slightly, which adds to the error of any difference between the runs, and can by itself fail a check.", "The fit is too poor for any of the figures below to be given as a value. Such a misfit comes from couplings of more than two spins, from orbitals that are filled differently in different orders, or from longer couplings than could be fitted.", "They are fitted to E = −Σ J e·e over pairs of unit vectors, so a positive J favours parallel spins. There are 5 couplings, out to 8.6 Å, which take in those of longer bonds. Of the couplings, 2 are too small to tell from none, and taken as none. The fit misses the energies by 1.1 meV per spin, where those energies span 13 meV per spin. The spins are Nb 1.0 μB, by the orders' net moments.", "The chief couplings in meV, each with the first atom's number of such neighbours and how their spins lie: Nb–Nb −3.41 (6 at 4.98 Å, 67% opposed), +0.45 (6 at 6.93 Å, 17% opposed), +2.74 (6 at 8.63 Å, 33% opposed).", "All of one atom's couplings add up to: Nb +14.1 meV. In such a sum each counts as positive where it favours this order. In the model, parallel spins lie 7.7 meV per spin above this order, with the structure held.", "Cooled in UppASD, the model ends in a spiral or canted state, 7.6 meV per spin below this order. That gain is 52.0% of the cooled state's energy. In that state the Nb–Nb pairs at 4.98 Å that are parallel in this order have a mean cosine of −0.50, and the Nb–Nb pairs at 8.63 Å that are opposed in this order have a mean cosine of +1.00.", "In a classical Monte Carlo (UppASD) the cooled state orders at 79 K, against 114 K in mean field. That state isn't the collinear order that was calculated. The order's stiffness depends on distant couplings, which stand in for all longer ones, so the Monte Carlo's figure is rough. The Curie–Weiss temperature is −5.0 K for these classical spins.", "The remaining notes are on the crystal's structure and ground state.", "The magnetic order is undecided, since the lowest states are too close to rank with confidence.", "The gap depends on the order: in r²SCAN and on the same k-points, another state, with a net moment of 1.0 μB per formula unit, has a gap that is 0.17 eV narrower.", "In its magnetic order, a distortion strains the crystal by up to 3.0% and shifts atoms by up to 0.07 Å, which is averaged out in the structure that is given.", "Without a U, the gap in r²SCAN of a compound with moments on an open d shell can be several times too narrow."]}, "run_times": {"this_property": ["r²SCAN single point, 14 runs (spin-polarised): from 11 s (16 atoms, 90 k-points) to 54 s (32 atoms, 50 k-points) on 16 vCPUs, summing to 6.8 min.", "r²SCAN single point, 2 runs (16 atoms, 108 k-points, spin-polarised): 34 to 41 s each on 4 vCPUs (Intel Xeon).", "UppASD, classical Heisenberg Monte Carlo temperature scan with the model's ground state (4 spins and 36 couplings per cell, supercells of some thousands of spins): 28 s on 16 vCPUs (AMD EPYC).", "Together these used 2.0 vCPU-hours."]}}